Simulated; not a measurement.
{"formula": "Hf2NbRu3", "space_group": "P4/mmm", "property": "Mössbauer parameters", "of": {"nucleus": "99Ru"}, "method": {"name": "r²SCAN", "program": "dft", "known_error": "In our tests its isomer shifts missed 11 measured ones by 0.06 mm/s on average, of a range of 1.9."}, "notes": ["The parameters are for atoms at rest. Velocities are for the γ ray of 89.4 keV. The coupling is eQVzz, for the excited level's tabulated quadrupole moment Q of +231 mb (Stone, IAEA, INDC(NDS)-0833, 2021). A site's number counts its element's sites in the structure's order.", "The isomer shift is against Ru metal, from the density at the nucleus by a straight line that is fitted to the measured shifts of 11 sites. Four of those are complex ions, which we calculated in salts of our own choice. We haven't compared this nucleus's calculated couplings with measured ones.", "Spin–orbit coupling is left out, which can move the gradients at and beside Hf. In our tests it moved some heavy elements' by next to nothing, and Bi's in Bi₂Se₃ by over half."], "structure": {"cell": {"a": 3.203, "c": 9.622}, "sites": [["Hf", "2g", 0, 0, 0.3316], ["Nb", "1a", 0, 0, 0], ["Ru", "1d", 0.5, 0.5, 0.5], ["Ru", "2h", 0.5, 0.5, 0.1633]], "relaxed_in": "r²SCAN", "starting_structure": "a calculated one from the Alexandria database"}, "values": {"sites": {"Ru1": {"isomer_shift_mm_per_s": -0.1, "quadrupole_coupling_mm_per_s": 0.2, "Vzz_1e21_V_per_m2": 2.57, "asymmetry": 0, "Vzz_axis": "along c"}, "Ru2": {"isomer_shift_mm_per_s": -0.05, "quadrupole_coupling_mm_per_s": -0.08, "Vzz_1e21_V_per_m2": -1.01, "asymmetry": 0, "Vzz_axis": "along c"}}, "mean_isomer_shift_mm_per_s": -0.06}, "ground_state": {"method": "r²SCAN", "program": "dft", "energy_above_hull_meV_per_atom": 34, "magnetic_order": "none"}, "notes_on_the_results": {"notes": ["By Löwdin's projections, Ru1's d orbitals hold 7.42 electrons, and dxy + dx²−y² − (dxz + dyz)/2 − dz² is +0.01, with z along the axis of Vzz; Ru2's d orbitals hold 7.37 electrons, and dxy + dx²−y² − (dxz + dyz)/2 − dz² is 0.00, with z along the axis of Vzz. These counts move charge from anions to cations, so they compare only between sites with like neighbours, and to about 0.03 electron. A positive imbalance makes Vzz more positive, but uneven p orbitals, which aren't counted, often outweigh it."]}, "run_times": {"this_property": ["r²SCAN single point with electric field gradients (6 atoms, 3,888 k-points): 16 s on 16 vCPUs (AMD EPYC).", "r²SCAN single point with electric field gradients (6 atoms, 1,960 k-points): 23 s on 4 vCPUs (AMD EPYC).", "r²SCAN single point (6 atoms, 864 k-points): 18 s on 4 vCPUs (AMD EPYC).", "Together these used 7.0 vCPU-minutes."]}}